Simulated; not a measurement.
{"kind": "the pinning of a ferroelectric domain wall by a point defect", "material": "ZrO₂", "phase": "the polar orthorhombic phase (Pca2₁), with its long axis a, its polar and spacer layers of oxygen stacked along b, and its polar axis c. Its non-polar parent is taken as the cubic fluorite", "condition": "on its own relaxed lattice", "wall": "180° wall on (010), with the tetragonal pattern reversed and the polar layers in register, which is locally Pbca", "domains": "B is A under the operation (a,b,−c) about a cation's site of the cubic fluorite. The tetragonal pattern is the oxygen columns' alternating shift along a.", "route": "As the wall moves, the threefold oxygens pass through the cations' plane, into the next tetrahedron along c. A layer that is half switched shears towards the monoclinic phase, and isn't counted as a form of this wall.", "defect": "Al in place of Zr, with a charge of −1", "site": "at (0, 0, 0) of the non-polar parent's cell", "method": "Plane-wave PAW DFT at 0 K, with no applied field and no zero-point energy, in our DFT code, whose builds are named with the runs below. The main method is r²SCAN+rVV10, on whose forces the structures were relaxed. The periodic cell has 168 sites and two walls, and is 35 Å long. Its vectors are held at the clean cell's, midway through a step. The defect repeats every 7.3 Å along the wall, one to 54 Å², and every energy is for that area. A uniform background balances its charge, with no correction. Its images make a charged sheet, whose field can attract a wall that is more polarisable than a domain. One wall was put at 4 places, 5.1 Å apart. At each, the defect began on its own site, wherever the switching had carried that, and its diffusion wasn't searched. Deep in a domain the defect lies 11.4 Å or more from either wall. Each time DFT relaxed it, the learned potential PET-MAD then relaxed 11 shaken copies, and DFT tried the lowest other forms that it found, and those from the wall's other places, if any. PET-MAD also relaxed up to 8 starts each time with one nearby oxygen moved by about 1 Å. DFT tried up to three low forms from those, and any like forms from the other places, short of a hop, which lowered none of the structures. A wall's stated distance leaves out any slide or lean of under a fifth of a step. At its lowest place, the host's moves and any empty site count from a clean cell whose wall lies only about there, which can shift them by 0.1 Å or more. A climbing elastic band joins each place to the next. It began on the clean wall's path, and on another too where PET-MAD found a lower one from other orders of the moving rows. The values in r²SCAN, PBEsol, LDA and HSE06 are single points on the main method's structures, stretched to each one's own lattice, which tend to agree better than separate relaxations would. Our DFT code's energies are on a shifted 2×2×1 k-mesh, at a cutoff of 540 eV (510 in HSE06). Its search for lower electronic states was on for each of those points, which were closed shells, without spin.", "numerical_checks": "For 55 cases in AlN, GaN and ZnO, a cell of 1.5 or 2 times the area, with longer columns, changed 54 bindings by 0.012 eV on average (7% of their mean size, and 0.15 eV at most, though some under 0.04 eV rose by half or more), and one by 0.22 eV, or 46% (GaN's N vacancy with a charge of +3, which took another form in the wider cell). But the barrier through the defect, less the clean wall's, fell in 46 of the 47 that have one, on average by about 100% of its mean size, and in nine enough to change its sign. For three defects in PbTiO₃, at 2.25 times the area, those two changes were 27% and 87%. For six at HfO₂'s Pbca wall, at twice the area, they were 7% and 104%, and for a charged vacancy the second changed sign. At another of HfO₂'s (010) walls three bindings fell by 8 to 38%, most for a charged vacancy that had held the wall partway through a step. So barriers, and such bindings, hold only for the cell that is named. Other walls of fluorites, and the niobates, hadn't been compared so. In 16 cases VASP's bindings on the same structures differed by 4% on average. Three times as many shaken copies changed none of 15 defects in AlN, HfO₂ and PbTiO₃ by over 1 meV, but shakes can miss a lower form altogether. Only fluorites can have had such starts, and the method says if they did. ", "series": ["The 180° wall on (010), with the tetragonal pattern reversed and the polar layers in register, which is locally Pbca, moving so that the threefold oxygens pass through the cations' plane, into the next tetrahedron along c, in ZrO₂, on its own relaxed lattice, with a defect at (0, 0, 0) of the non-polar parent's cell, in a supercell of 168 sites, changing the defect", "The 180° wall on (010), with the tetragonal pattern reversed and the polar layers in register, which is locally Pbca, moving so that the threefold oxygens pass through the cations' plane, into the next tetrahedron along c, with Al in place of a cation, with a charge of −1, at (0, 0, 0) of the non-polar parent's cell, in a supercell of 168 sites, changing the crystal"], "lab_check": "No measured wall energy, barrier or binding energy was found for HfO₂ or ZrO₂, so these values are unchecked. Of the first twelve 180° walls calculated in Hf₀.₅Zr₀.₅O₂, the main method's lowest is the one that is locally Pbca, which is the one that has been imaged (PMC8814215). That is a weak test, since earlier calculations agree. A preprint's line scans find more La at two of HfO₂'s walls than in the domains (arXiv:2603.15041), and our mark, set beforehand, was that La paired with a vacancy binds by over 0.05 eV at more than half of the walls. It does so at four of the six that were calculated, one of them by only 0.07 eV, and the other two give no binding, since the vacancy hops. That too is weak, as it tests only a sign, and our rule for telling a hop was settled after those runs.", "frame": "The wall lies in the xy plane, with the domain A above it and B below, and a step moves it upwards, so that B grows. From the non-polar parent, A's cations are shifted against its anions towards +x, and B's towards −x, and at a 90° wall both towards +z as well. A row is a line of atoms along x.", "meanings": "The binding energy is how far the lowest of the wall's places lies below the defect deep in the domain that it prefers. It's about zero or negative for a defect that repels the wall. The highest climb is the largest rise from any place to a later one as the wall passes, where steps beyond those calculated are taken to have the clean barrier.", "binding_energy_eV": {"r²SCAN+rVV10": 0.012, "r²SCAN": 0.001, "PBEsol": 0.001, "LDA": 0.012, "HSE06": 0.001}, "energy_deep_in_B_less_that_deep_in_A_eV": {"r²SCAN+rVV10": 0.004, "r²SCAN": 0.025, "PBEsol": 0.025, "LDA": 0.002, "HSE06": 0.037}, "clean_wall's_barrier_eV": {"r²SCAN+rVV10": 0.656, "r²SCAN": 0.688, "PBEsol": 0.65, "LDA": 0.69, "HSE06": 0.768}, "barrier_of_the_step_through_the_defect_upwards_and_downwards_eV": {"r²SCAN+rVV10": [0.745, 0.503], "r²SCAN": [0.776, 0.521], "PBEsol": [0.7, 0.504], "LDA": [0.709, 0.523], "HSE06": [0.844, 0.586]}, "highest_climb_to_pass_the_defect_upwards_and_downwards_eV": {"r²SCAN+rVV10": [0.892, 0.885], "r²SCAN": [0.949, 0.932], "PBEsol": [0.857, 0.839], "LDA": [0.869, 0.864], "HSE06": [1.048, 1.018]}, "agreement": "Every method puts the defect's binding energy to the wall within 0.02 of zero. The methods agree on the sign of the barrier of the step through the defect, as the mean of its two directions, less the clean wall's, and span 56% of the largest value. The methods agree on the sign of the highest climb to pass the defect, in the harder direction, less the clean wall's barrier, and span 36% of the largest value.", "as_the_wall_passes": {"states": ["defect deep in A", "wall 8.8 Å below the defect", "top of band 1", "wall 3.8 Å below the defect", "top of band 2", "wall 1.2 Å above the defect", "top of band 3", "wall 6.3 Å above the defect", "defect deep in B"], "energies_eV": {"r²SCAN+rVV10": [0.0, -0.001, 0.728, -0.012, 0.733, 0.231, 0.88, -0.005, 0.004], "r²SCAN": [0.0, -0.001, 0.783, 0.008, 0.784, 0.264, 0.948, 0.016, 0.025], "PBEsol": [0.0, -0.001, 0.739, 0.01, 0.711, 0.207, 0.856, 0.017, 0.025], "LDA": [0.0, -0.002, 0.756, -0.012, 0.697, 0.174, 0.857, -0.006, 0.002], "HSE06": [0.0, -0.001, 0.881, 0.022, 0.865, 0.279, 1.047, 0.029, 0.037]}}, "in_r²SCAN+rVV10": {"clean_wall_energy_mJ_per_m2": -23, "single_domain": {"lattice_Å": {"a": 5.271, "b": 5.06, "c": 5.083}, "change_of_polarisation_as_the_wall_passes_by_Berry_phases_µC_per_cm2": 132.8}, "deep_in_A": {"Al in place of Zr": {"distances_to_the_nearest_counter_ions_Å": [1.9, 1.91, 1.98, 1.99, 2.08, 2.09, 2.79, 3.31], "Bader_charge": 2.6}, "furthest_move_of_a_host_atom": "O, by 0.29 Å"}, "deep_in_B": {"Al in place of Zr": {"distances_to_the_nearest_counter_ions_Å": [1.84, 1.86, 1.95, 1.96, 2.02, 2.64, 2.78, 3.18], "Bader_charge": 2.59}, "furthest_move_of_a_host_atom": "O, by 0.23 Å"}, "at_the_lowest_of_the_wall's_places": {"Al in place of Zr": {"distances_to_the_nearest_counter_ions_Å": [1.84, 1.86, 1.94, 1.96, 2.01, 2.69, 2.79, 3.2], "Bader_charge": 2.59}, "furthest_move_of_a_host_atom": "O, by 0.22 Å"}}, "from_the_last_filled_level_to_the_first_empty_one_on_the_k-mesh_deep_in_A_deep_in_B_and_at_the_lowest_place_eV": {"about": "The charged sheet bends the bands across this cell, which can narrow these by 1 eV or more, and in a squat cell its images can widen them. So they're neither the crystal's gap nor a lone defect's level.", "r²SCAN+rVV10": [4.0, 4.04, 4.11], "HSE06": [5.08, 5.12, 5.2], "with_the_walls_and_no_defect": {"r²SCAN+rVV10": 4.53, "HSE06": 5.66}}, "structure_in_r²SCAN+rVV10": {"about": "The atoms within 3.9 Å of the defect at the lowest of the wall's places, in Å from it.", "atoms": ["Al 0.000 0.000 0.000", "O -1.630 0.384 -0.761", "O 0.865 -0.913 -1.375", "O 0.881 1.598 -0.664", "O -0.771 -1.439 1.077", "O -0.793 1.094 1.494", "O 1.752 1.083 1.733", "O 1.768 -1.725 1.307", "Zr -2.151 2.230 0.275", "O -1.655 -2.269 -1.541", "Zr -2.048 -0.424 2.506", "Zr -2.261 -0.452 -2.481", "Zr 0.300 2.526 -2.393", "Zr 0.285 -2.690 -2.371", "Zr 0.446 2.533 2.542", "Zr 2.898 2.153 0.273", "O 3.563 0.398 -0.712", "O -0.954 1.002 -3.407", "Zr 2.804 -0.421 -2.386", "Zr 0.438 -2.697 2.530", "O -1.605 3.039 -1.509", "O 0.998 -3.565 -0.703", "Zr -2.185 -3.119 0.273", "O -3.371 0.966 1.625", "O 1.108 -0.942 3.595", "Zr 2.926 -0.415 2.527"]}, "run_times": ["r²SCAN+rVV10 relaxation of the unit cell in our DFT code, with starts or steps proposed by the learned potential PET-MAD, and its Berry phases (12 atoms): 42 s on 8 vCPUs (AMD EPYC).", "r²SCAN+rVV10 relaxations and elastic bands of a clean wall in our DFT code, with starts or steps proposed by the learned potential PET-MAD and a rough term for long-range fields (84 atoms): 971 s on 16 vCPUs (AMD EPYC).", "r²SCAN+rVV10 single points in our DFT code, with a search for lower electronic states, 3 runs (84 to 168 atoms): 196 to 2,099 s each on 16 vCPUs (AMD EPYC, AMD EPYC 9755).", "r²SCAN+rVV10 relaxations and elastic bands of the clean wall in the defect's cell, in our DFT code, with starts or steps proposed by the learned potential PET-MAD (168 atoms): 1,750 s on 16 vCPUs (AMD EPYC).", "r²SCAN+rVV10 relaxations of the defect with the wall at one place, in our DFT code, with starts or steps proposed by the learned potential PET-MAD, 6 runs (168 atoms): 230 to 583 s each on 16 vCPUs (AMD EPYC, Intel Xeon).", "r²SCAN+rVV10 relaxations in our DFT code, where the defect's forms at the wall's places differed, from each other's (168 atoms): 539 s on 16 vCPUs (AMD EPYC).", "a search by the learned potential PET-MAD for forms of the defect with one anion moved far, and r²SCAN+rVV10 relaxations in our DFT code of any low ones, 6 runs (168 atoms): 85 to 196 s each on 16 vCPUs (AMD EPYC, Intel Xeon).", "r²SCAN+rVV10 elastic bands of one step of the wall, in our DFT code, with starts or steps proposed by the learned potential PET-MAD, 3 runs (168 atoms): 952 to 2,094 s each on 16 vCPUs (AMD EPYC, Intel Xeon).", "r²SCAN relaxation of the unit cell in our DFT code, with starts or steps proposed by the learned potential PET-MAD, and its Berry phases (12 atoms): 49 s on 8 vCPUs (AMD EPYC).", "r²SCAN single points in our DFT code, with a search for lower electronic states, 2 runs (168 atoms): 416 to 1,786 s each on 16 vCPUs (AMD EPYC, AMD EPYC 9755).", "PBEsol relaxation of the unit cell in our DFT code, with starts or steps proposed by the learned potential PET-MAD, and its Berry phases (12 atoms): 51 s on 8 vCPUs (AMD EPYC).", "PBEsol single points in our DFT code, with a search for lower electronic states, 2 runs (168 atoms): 174 to 216 s each on 16 vCPUs (AMD EPYC 9R45, Intel Xeon).", "LDA relaxation of the unit cell in our DFT code, with starts or steps proposed by the learned potential PET-MAD, and its Berry phases (12 atoms): 42 s on 8 vCPUs (AMD EPYC).", "LDA single points in our DFT code, with a search for lower electronic states, 2 runs (168 atoms): 222 to 275 s each on 16 vCPUs (AMD EPYC, Intel Xeon 6975P-C).", "HSE06 relaxation of the unit cell in our DFT code, with starts or steps proposed by the learned potential PET-MAD (12 atoms): 51 s on 8 vCPUs (AMD EPYC).", "HSE06 single points in our DFT code, with a search for lower electronic states, 2 runs (168 atoms): 2,705 to 6,540 s each on 16 vCPUs (AMD EPYC)."]}